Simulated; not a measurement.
{"formula": "C6H11N7O4", "space_group": "P-1", "property": "band gap under pressure", "method": {"name": "r²SCAN+rVV10, from cells of slightly less and more volume with the shape and atoms relaxed, at 0 K", "program": "dft", "known_error": "In our tests of r²SCAN on nine mostly stiff crystals without moments, the gap's dE/d ln V was on average 1.0 eV from the measured one and its dE/dP 7 meV per GPa, though a soft crystal's error per GPa can be many times that."}, "notes": ["Its molecules, chains or layers are only weakly bound to one another, so the modulus, and any slope per GPa, is rough.", "The remaining notes are on the crystal's structure and ground state.", "In a crystal of molecules, the gap in r²SCAN+rVV10 was typically 35 to 45% narrower than by G₀W₀ in our tests."], "structure": {"cell": {"a": 6.569, "b": 7.827, "c": 10.397, "alpha": 70.99, "beta": 85.46, "gamma": 67.63}, "sites": [["C", "2i", 0.1264, 0.2418, 0.4558], ["C", "2i", 0.1908, 0.0765, 0.7047], ["C", "2i", 0.2254, 0.053, 0.4464], ["C", "2i", 0.2995, 0.8948, 0.5644], ["C", "2i", 0.3561, 0.3644, 0.9935], ["C", "2i", 0.3741, 0.7821, 0.3861], ["H", "2i", 0.0268, 0.9407, 0.8999], ["H", "2i", 0.0468, 0.3724, 0.608], ["H", "2i", 0.0965, 0.1536, 0.9796], ["H", "2i", 0.1072, 0.624, 0.9041], ["H", "2i", 0.2121, 0.4748, 0.8025], ["H", "2i", 0.2234, 0.0544, 0.2372], ["H", "2i", 0.2011, 0.4658, 0.1476], ["H", "2i", 0.3752, 0.8906, 0.9536], ["H", "2i", 0.4704, 0.2913, 0.1876], ["H", "2i", 0.4565, 0.5878, 0.589], ["H", "2i", 0.4452, 0.7732, 0.1299], ["O", "2i", 0.0523, 0.4002, 0.3608], ["O", "2i", 0.0614, 0.1411, 0.074], ["O", "2i", 0.1649, 0.0999, 0.8207], ["O", "2i", 0.4392, 0.6673, 0.3189], ["N", "2i", 0.1154, 0.2392, 0.591], ["N", "2i", 0.2024, 0.4905, 0.8957], ["N", "2i", 0.2747, 0.9799, 0.3372], ["N", "2i", 0.2871, 0.8976, 0.6923], ["N", "2i", 0.3429, 0.3828, 0.117], ["N", "2i", 0.3909, 0.7306, 0.5261], ["N", "2i", 0.4794, 0.7828, 0.0312]], "relaxed_in": "r²SCAN+rVV10", "starting_structure": "a measured one from the Crystallography Open Database"}, "values": {"gap_slope_with_pressure_meV_per_GPa": -151, "gap_slope_with_log_volume_eV": 3.21, "least_direct_gap_slope_with_log_volume_eV": 2.69, "hydrostatic_bulk_modulus_GPa": 21.3}, "ground_state": {"method": "r²SCAN+rVV10", "program": "dft", "energy_above_hull_meV_per_atom": 43, "band_gap_eV": 2.96, "magnetic_order": "none"}, "notes_on_the_results": {"notes": ["With 2% less and more volume (steps of 0.02 in ln V), and the shape and atoms relaxed, the pressure changes by +0.46 and −0.39 GPa, which is a bulk modulus of 21.3 GPa. Each 1% of volume changes a by 0.73%, b by 0.32% and c by 0.12%, and the angles too.", "The r²SCAN+rVV10 gap changes by −66 meV when squeezed and by +62 meV when stretched, so dE/d ln V is 3.21 eV and dE/dP is −151.0 meV per GPa.", "The least direct gap changes by −56 meV when squeezed and by +52 meV when stretched, so its dE/d ln V is 2.69 eV and its dE/dP is −126.4 meV per GPa.", "The remaining notes are on the crystal's structure and ground state.", "Its volume ends 6% smaller than in the measured structure from which it began. The calculation leaves out thermal and zero-point expansion."]}, "run_times": {"this_property": ["r²SCAN+rVV10 relaxation in a fixed cell, 9 runs (56 atoms, 100 k-points): from 38 s (1 step) to 2.6 min (9 steps) on 16 vCPUs (Intel Xeon), summing to 13 min.", "r²SCAN+rVV10 single point with band energies, 3 runs (56 atoms, 24 k-points, bands at 77 k-points): 23 to 33 s each on 16 vCPUs (Intel Xeon), summing to 83 s.", "Together these used 3.9 vCPU-hours."]}}